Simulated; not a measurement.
{"material": "amorphous Fe₇₈Co₁₂P₁₀", "nominal_atomic_percent": {"Co": 12.0, "Fe": 78.0, "P": 10.0}, "how_its_cells_were_made": "The learned potential PET-OMat-S 1.0 cooled 4 melts of about 100 atoms (starting temperature 1700 to 1800 K) at 18 to 20 K/ps, with its pressure corrected to DFT's, to 45% of their starting temperature, and then to 300 K in a few ps. VASP, in r²SCAN at one k-point, with collinear spin from a ferromagnetic start, then relaxed each glass's atoms and volume at 0 K. So fast a quench leaves more disorder than a real glass has, and the composition may really crystallise or unmix.", "cell": "Number 3 of 4. One cell's values scatter about the glass's.", "atoms_in_the_cell": {"Co": 12, "Fe": 78, "P": 10}, "structure": {"method": "A learned potential's quench, relaxed in r²SCAN by VASP.", "cubic_cell_side_angstrom": 10.596, "positions_angstrom": {"Co": [[4.86, 5.77, 0.8], [9.02, 4.91, 2.16], [7.62, 2.03, 5.46], [0.5, 5.71, 9.48], [2.4, 5.44, 8.06], [0.83, 5.64, 1.39], [0.08, 5.87, 3.87], [2.93, 5.58, 4.72], [2.72, 9.0, 9.8], [7.48, 1.76, 9.44], [2.72, 0.69, 9.1], [8.99, 4.27, 4.7]], "Fe": [[1.52, 7.48, 3.01], [2.09, 9.76, 7.17], [7.62, 7.72, 5.92], [2.75, 4.44, 10.52], [5.14, 1.55, 8.97], [9.17, 6.13, 0.14], [0.39, 9.88, 9.01], [6.65, 9.39, 1.19], [6.58, 0.82, 7.24], [3.53, 3.2, 8.39], [4.59, 5.42, 9.1], [2.25, 3.48, 6.48], [3.83, 7.49, 7.85], [2.11, 7.46, 5.87], [0.64, 5.63, 6.53], [9.67, 7.29, 2.21], [3.39, 0.16, 4.42], [8.99, 1.6, 7.57], [4.42, 9.91, 8.29], [0.22, 3.73, 8.25], [7.14, 7.14, 1.4], [8.81, 5.91, 8.0], [3.65, 2.18, 0.08], [3.77, 8.11, 3.91], [1.38, 0.95, 3.02], [2.85, 6.77, 10.38], [9.97, 8.3, 4.55], [1.9, 2.94, 1.61], [4.51, 3.57, 2.03], [5.33, 6.01, 3.23], [6.53, 10.2, 9.59], [9.87, 0.52, 4.22], [7.79, 6.33, 3.76], [1.37, 7.63, 8.32], [5.29, 7.91, 9.84], [5.2, 7.06, 5.52], [3.65, 1.19, 6.73], [5.04, 10.1, 2.78], [3.53, 1.2, 2.17], [5.76, 10.28, 5.21], [6.8, 4.98, 5.71], [9.87, 1.41, 9.92], [6.46, 3.86, 8.02], [9.86, 1.23, 1.8], [6.78, 3.65, 3.51], [8.57, 9.95, 8.28], [4.56, 7.93, 1.63], [6.9, 5.66, 9.92], [1.42, 9.47, 4.54], [0.17, 9.52, 2.38], [5.84, 1.46, 1.24], [7.22, 0.72, 3.25], [1.1, 1.52, 7.71], [2.95, 5.49, 2.38], [6.28, 8.89, 7.38], [1.5, 1.26, 5.37], [10.46, 10.31, 6.41], [8.62, 3.85, 9.42], [10.33, 2.68, 5.9], [0.84, 8.03, 0.46], [9.19, 9.26, 0.4], [5.3, 2.78, 6.21], [6.27, 6.48, 7.72], [1.39, 0.34, 0.51], [9.85, 8.06, 7.04], [5.16, 1.84, 3.95], [8.42, 9.24, 2.94], [2.89, 2.82, 4.02], [5.71, 3.56, 10.38], [8.05, 2.88, 1.15], [8.12, 10.12, 5.66], [10.47, 3.7, 0.43], [2.62, 9.45, 2.08], [4.33, 10.29, 0.29], [4.36, 5.08, 6.72], [7.63, 7.91, 9.34], [0.13, 3.24, 3.04], [6.36, 8.33, 3.64]], "P": [[8.7, 2.46, 3.47], [4.72, 4.21, 4.49], [6.78, 4.86, 1.61], [7.96, 0.59, 0.67], [9.26, 6.29, 5.6], [1.49, 2.5, 9.82], [8.61, 3.81, 6.95], [3.98, 9.07, 6.07], [9.88, 7.79, 9.28], [1.16, 4.19, 4.71]]}}, "density": {"method": "The volume that VASP's r²SCAN gave after the learned potential's quench.", "known_error": "Against 31 measured amorphous metals it was 3% high on average, and its root-mean-square error in a change was 9%.", "g_per_cm3": 7.5}}